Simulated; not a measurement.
{"formula": "LaNiO2(O2)", "space_group": "P-1", "property": "quasiparticle band gap", "method": {"name": "G₀W₀ from r²SCAN, without phonons or spin–orbit coupling, but for the values that name the coupling", "program": "VASP 6.6.1", "known_error": "In our tests on 16 magnetic insulators of 3d metals, G₀W₀ from r²SCAN missed the measured gap, mostly an optical one, by 0.35 eV on average and by 1.1 at worst, and was usually too narrow."}, "notes": ["The d orbitals of Ni are filled as in the ground state, but neither r²SCAN nor G₀W₀ has a U.", "Whether the gap is direct is judged in the zone of the magnetic cell, which is twice as large as the crystal's primitive cell and folds its bands.", "VASP gives the quasiparticle levels, in the ground state's magnetic order, and our own scripts extrapolate them in k-points and basis and interpolate them between k-points.", "The remaining notes are on the crystal's structure and ground state.", "r²SCAN+U can choose the wrong magnetic order, or give one to a crystal that really has none."], "values": {"band_gap_eV": 1.86, "gap_type": "indirect", "least_direct_gap_eV": 2.02, "numerical_error_eV": 0.15, "band_gap_with_spin_orbit_eV": 1.85, "band_gap_in_r²SCAN_eV": 0.48, "quasiparticle_weight_at_valence_top": 0.68, "quasiparticle_weight_at_conduction_bottom": 0.63}, "structure": {"cell": {"a": 3.977, "b": 4.021, "c": 5.732, "alpha": 72.42, "beta": 74.47, "gamma": 63.64}, "sites": [["La", "1a", 0, 0, 0], ["Ni", "1h", 0.5, 0.5, 0.5], ["O", "2i", 0.0032, 0.1676, 0.5211], ["O", "2i", 0.382, 0.3886, 0.8322]], "relaxed_in": "r²SCAN+U (U = 2.4 eV on Ni)", "starting_structure": "a calculated one from the Alexandria database"}, "ground_state": {"method": "r²SCAN+U", "program": "our DFT code", "energy_above_hull_meV_per_atom": 169, "band_gap_eV": 1.08, "magnetic_order": "antiferromagnetic"}, "notes_on_the_results": {"notes": ["In r²SCAN+U the conduction-band bottom lies elsewhere.", "By their charge within the atoms' spheres, the states at the top are 66% O p and 17% Ni d, and those at the bottom 69% Ni d and 18% O p. In these runs r²SCAN's own gap is 0.48 eV. The electrons' permittivity ε∞, in the RPA on r²SCAN's orbitals, is 5.7 on the finest mesh. The quasiparticles' weights Z are 0.68 at the top and 0.63 at the bottom.", "Convergence: meshes of 8 and 12 k-points, with the screening and the empty bands cut off at 100 eV, put the two edge states 1.97 eV apart. Extrapolating the mesh changes that by +0.07 eV, and extrapolating the basis by −0.18 eV. These steps are numerical, and only their sum is G₀W₀'s gap. The basis's effect was found on a coarse mesh, with cutoffs of up to 360 eV, and carried to these states by a fit on their orbitals. The gap's numerical error is about ±0.15 eV, mostly from the k-mesh.", "With spin–orbit coupling and the spins along c, the gap is 1.85 eV. The shifts are those of like states in self-consistent r²SCAN+U, at the edges' k-points and others near them in energy. That run has a U of 4 eV, starts from the collinear filling of the d orbitals, and tries no other."]}, "run_times": {"this_property": ["Our DFT code, r²SCAN+U single point with band energies (12 atoms, 270 k-points, bands at 5 k-points, spin-polarised): 14 s on 16 vCPUs (AMD EPYC)."]}}